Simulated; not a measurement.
{"formula": "MgV4O9", "space_group": "P4/n", "property": "altermagnetism and spin splitting", "method": {"name": "r²SCAN+U (U = 1 eV on V)", "program": "dft", "known_error": "Its classing of a given order agreed with a second analysis for all 137 antiferromagnets in our tests, so it is as sure as the calculated order and structure."}, "notes": ["In the calculated order, spins are opposed in all of the V–V pairs at 2.97 Å and in none at 3.03 Å. The real crystal's pattern can be another.", "The remaining notes are on the crystal's structure and ground state.", "r²SCAN+U can choose the wrong magnetic order, or give one to a crystal that really has none.", "A U can give moments to a compound with one d electron that really has none, as it does the metal SrVO₃, and VO₂, whose ions really pair."], "caution": "Some of these results are doubtful; see the notes after them.", "structure": {"origin_choice": 2, "cell": {"a": 8.165, "c": 4.821}, "sites": [["Mg", "2c", 0.25, 0.25, 0.317], ["V", "8g", 0.0338, 0.6584, 0.1401], ["O", "2a", 0.25, 0.75, 0], ["O", "8g", 0.0138, 0.3164, 0.5376], ["O", "8g", 0.0472, 0.1455, 0.0426]], "relaxed_in": "r²SCAN+U (U = 1 eV on V)", "starting_structure": "a calculated one from the Alexandria database"}, "values": {"is_altermagnet": false, "largest_spin_moment_within_a_sphere_μB": 0.71, "best_other_order_less_best_altermagnet_meV_per_magnetic_atom": -0.1}, "ground_state": {"method": "r²SCAN+U", "program": "dft", "energy_above_hull_meV_per_atom": 57, "magnetic_order": "antiferromagnetic"}, "notes_on_the_results": {"notes": ["It isn't an altermagnet, since an inversion takes one spin's atoms to the other's, which makes the two spins' bands the same at every k-point. Of the orders that were searched, the best altermagnet lies within 0.5 meV per V of it, which is too close to rank. That compares the best order of each sort on the structure and k-points of the search's rougher runs, and so leaves out what each gains by relaxing."]}}